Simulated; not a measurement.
{"formula": "Ba4InI2Br", "space_group": "P2/m", "property": "Bader charges", "method": {"name": "r²SCAN+rVV10, with Bader's analysis of the density", "program": "our DFT code", "known_error": "In our tests on over 100 crystals, our DFT code's and VASP's mean charges of an element differed by 0.01 e in the median, and by about 0.3 e at most, in perchlorates, where our DFT code's match a calculation with all the electrons."}, "notes": ["A Bader charge is not an oxidation state: in a salt it's usually smaller, and in an alloy it also counts how the atoms share the space.", "Our own script averages the atoms' charges, and gives any maximum of the density on a bond between two like atoms of a non-metal or metalloid to those atoms.", "Electrons between the atoms, as in an electride, count as an atom's unless the density has a maximum there.", "The values leave out spin–orbit coupling."], "structure": {"cell": {"a": 8.472, "b": 4.765, "c": 8.864, "beta": 108.08}, "sites": [["Ba", "2m", 0.2521, 0, 0.7721], ["Ba", "2n", 0.2429, 0.5, 0.2331], ["In", "1a", 0, 0, 0], ["I", "1f", 0, 0.5, 0.5], ["I", "1g", 0.5, 0, 0.5], ["Br", "1e", 0.5, 0.5, 0]], "relaxed_in": "r²SCAN+rVV10", "starting_structure": "a calculated one from the Alexandria database"}, "values": {"mean_charges_e": {"Ba": 1.21, "In": -2.0, "I": -0.94, "Br": -0.96}, "mean_basin_volumes_Å3": {"Ba": 32.7, "In": 60.4, "I": 53.7, "Br": 41.7}}, "ground_state": {"method": "r²SCAN+rVV10", "program": "our DFT code", "energy_above_hull_meV_per_atom": 44, "magnetic_order": "none"}, "run_times": {"this_property": ["Our DFT code, r²SCAN+rVV10 single point with Bader charges (8 atoms, 280 k-points): 28 s on 16 vCPUs (Intel Xeon)."]}}